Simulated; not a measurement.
{"formula": "Nd2Cu2O5", "space_group": "Pbam", "property": "Bader charges", "method": {"name": "r²SCAN+U (U = 3 eV on Cu), with Bader's analysis of the density", "program": "our DFT code", "known_error": "In our tests on ten compounds of lanthanides with 4f in the core, our DFT code's charge on the lanthanide was 0.03 to 0.08 e higher than VASP's, and no other element's differed by more."}, "notes": ["Sites are numbered by element in the order of the structure's list, and are given only where an element's atoms differ by 0.05 e or more.", "A Bader charge is not an oxidation state: in a salt it's usually smaller, and in an alloy it also counts how the atoms share the space.", "Our own script averages the atoms' charges, and gives any maximum of the density on a bond between two like atoms of a non-metal or metalloid to those atoms.", "The remaining notes are on the crystal's structure and ground state.", "Nd is calculated as trivalent, with its 4f electrons held in the core, so their moment and levels are left out. Its PAW file is pslibrary's, regenerated with an added f projector that was set by agreement with VASP.", "In our tests on ten oxides and oxychlorides of divalent Cu, the gap in r²SCAN with a U missed measured ones by 0.4 eV on average, and was from 1.0 too narrow to 0.4 too wide.", "r²SCAN+U can choose the wrong magnetic order, or give one to a crystal that really has none."], "values": {"mean_charges_e": {"Nd": 2.18, "Cu": 1.09, "O": -1.31}, "charges_of_unlike_sites_e": {"O1": -1.31, "O2": -1.28, "O3": -1.34}, "mean_basin_volumes_Å3": {"Nd": 15.6, "Cu": 9.3, "O": 11.7}}, "structure": {"cell": {"a": 5.728, "b": 10.016, "c": 3.77}, "sites": [["Nd", "4g", 0.1451, 0.1505, 0], ["Cu", "4h", 0.1894, 0.4064, 0.5], ["O", "2b", 0, 0, 0.5], ["O", "4g", 0.2249, 0.4007, 0], ["O", "4h", 0.0891, 0.7034, 0.5]], "relaxed_in": "r²SCAN+U (U = 3 eV on Cu)", "starting_structure": "a calculated one from the Materials Project"}, "ground_state": {"method": "r²SCAN+U", "program": "our DFT code", "energy_above_hull_meV_per_atom": 32, "magnetic_order_without_4f_moments": "antiferromagnetic"}, "run_times": {"this_property": ["Our DFT code, r²SCAN+U single point with Bader charges (36 atoms, 90 k-points, spin-polarised): 44 s on 16 vCPUs (AMD EPYC)."]}}